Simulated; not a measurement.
{"formula": "Cu2Al2Te3S", "space_group": "C2", "property": "point defect", "of": {"defect": "Al on Cu's site"}, "method": {"name": "HSE06 supercell at one k-point, with the atoms held where r²SCAN+rVV10 left them after a search in PBEsol, and corrected for its size", "program": "VASP 6.6.1, with our DFT code for the band gap and the permittivities, and pydefect 0.10.1 for the correction", "known_error": "This sort of defect wasn't checked systematically, but donors' levels deeper than 0.1 eV were 0.3 eV from measured ones on average, and anion vacancies' 0.5 eV."}, "notes": ["Charges from +2 to −4 were calculated, in a supercell of 48 atoms whose images lie 10.9 Å apart. There, at one mean-value k-point, away from Γ, VASP relaxed 24 defect structures with PBEsol, and then, with r²SCAN+rVV10, the best at each charge that the defect held. A relaxation stops, often at its first step in the second functional, once it is predicted to gain under 4 meV more in the first or 8 meV in the second, and that gain is counted. One that runs out of steps may have up to 50 meV left. The size correction (after Kumagai and Oba) uses a static permittivity of 9.6 to 10.1 by axis.", "This Al has its usual valence at a charge of +2, so at −2 the last electrons may be trapped on the host's atoms beside it. Only the nearest neighbours are listed, so longer bonds may be left out.", "The remaining notes are on the crystal's structure and ground state.", "r²SCAN+rVV10 puts Cu's and Ag's filled d levels too high, so such a compound's gap is typically 0.6 to 1.1 eV too narrow, and can close."], "caution": "Some of these results are doubtful; see the notes after them.", "values": {"host_band_gap_eV": 2.06, "stable_charges": [2, 0, -2], "transition_levels": [{"charges": "+2/0", "above_valence_band_eV": 1.15, "below_conduction_band_eV": 0.91}, {"charges": "0/-2", "above_valence_band_eV": 1.88, "below_conduction_band_eV": 0.18}]}, "structure": {"cell": {"a": 12.879, "b": 5.823, "c": 5.836, "beta": 116.21}, "sites": [["Cu", "4c", 0.1137, 0, 0.8369], ["Al", "4c", 0.1178, 0.4522, 0.387], ["Te", "2a", 0, 0.7277, 0], ["Te", "4c", 0.2496, 0.7212, 0.7611], ["S", "2b", 0, 0.229, 0.5]], "relaxed_in": "r²SCAN+rVV10", "starting_structure": "a calculated one from the Open Quantum Materials Database"}, "ground_state": {"method": "r²SCAN+rVV10", "program": "our DFT code", "energy_above_hull_meV_per_atom": 33, "magnetic_order": "none"}, "notes_on_the_results": {"notes": ["VASP then ran HSE06 on six of the defect's structures and on the perfect cell, with the atoms held. Those are the states that were stable in r²SCAN or might become so, and the hybrid hasn't tested any other charge. The valence-band top is the perfect cell's highest level, moved by r²SCAN's step from its k-point to the true top, and the gap of 2.1 eV is HSE06's by our DFT code. These values leave out spin–orbit coupling, which narrows the ground state's gap by 0.07 eV.", "As the Fermi level rises through the gap, the defect's charge goes from +2 to 0, then −2. (+2/0) lies 1.15 eV above the valence-band top and 0.91 eV below the conduction-band bottom. It takes more than one electron at once (negative U), and there the charge +1 lies 0.13 eV higher. (0/−2) lies 1.88 eV above the valence-band top and 0.18 eV below the conduction-band bottom. It takes more than one electron at once (negative U), and there the charge −1 lies 0.37 eV higher.", "Counting from the valence-band top, the study from r²SCAN+rVV10's energies, in the same gap, has (+2/0) at 1.22 eV; (0/−2) at 1.97 eV.", "At a charge of +2, it has 1 S at 2.34 Å and 3 Te at 2.61 Å, where Cu had 1 S at 2.29 Å and 3 Te at 2.56 to 2.61 Å. At a charge of 0, it has 1 S at 2.47 Å, 1 Al at 2.61 Å and 3 Te at 2.74 to 2.97 Å, where Cu had 1 S at 2.29 Å and 3 Te at 2.56 to 2.61 Å, and lies 0.7 Å off the site. At a charge of −2, it has 2 Al at 2.51 to 2.59 Å and 3 Te at 2.65 to 2.93 Å, where Cu had 1 S at 2.29 Å and 3 Te at 2.56 to 2.61 Å (of which 1 S is now 3.29 Å away), and lies 0.4 Å off the site, and one S atom has moved 1.2 Å away from the defect's site.", "That near the conduction-band bottom, and at so high a charge, (0/−2) may not lie in the gap at all, given the error of the correction for the cell's size."]}, "run_times": {"this_property": ["Our DFT code, r²SCAN single point, 2 runs (8 atoms): 8 s (48 k-points) and 55 s (200 k-points) on 4 vCPUs.", "Our DFT code, r²SCAN single point with band energies, 3 runs (8 atoms): from 7 s (48 k-points, bands at 20 k-points) to 31 s (48 k-points, bands at 106 k-points) on 4 vCPUs, summing to 51 s.", "Our DFT code, HSE06 single point with band energies (8 atoms, 75 k-points, bands at 3 k-points): 91 s on 16 vCPUs (AMD EPYC).", "Our DFT code, r²SCAN DFPT Γ-point phonons, permittivity and Born charges with their ground state (8 atoms, 128 k-points, further k-points of its own for the field's response): 1.9 min on 16 vCPUs (AMD EPYC).", "pydefect, finite-size charge corrections, 33 runs: 2 to 3 s each on 4 vCPUs, summing to 77 s.", "Its runs, timed or not, include those on the perfect crystal, and the semilocal search for the defect's structures."]}}